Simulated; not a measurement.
{"title": "A matched pair for the selective deposition of Mo: MoCl₅, with SiMe₃(NMe₂) as the inhibitor, on Mo(110) and on fluorinated Si₃N₄", "precursor": "MoCl₅ [molybdenum pentachloride]", "inhibitor": "SiMe₃(NMe₂) [(dimethylamino)trimethylsilane]", "co-reactant": "H₂ [hydrogen]", "series": ["Selective deposition: MoCl₅ [molybdenum pentachloride], after SiMe₃(NMe₂) [(dimethylamino)trimethylsilane], on two surfaces. The first is bare Mo(110), and the second is each member in turn"], "method": "Plane-wave PAW DFT, on periodic slabs. Learned potentials quenched any glass and proposed the poses and paths, and r²SCAN+rVV10 refined the lowest, so it gives the structures, bond lengths and charges. The other functionals' energies are single points on those structures, with hybrids only where the slab has a gap. A lower pose or path may exist, and only a few sorts of first reaction were searched. On a layer those were up to three sorts at what is left of the surface, and one attack on the inhibitor.", "known_errors": "Such calculations failed our test of whether they predict a measured selectivity. A kinetic rule, which we fixed beforehand, turned their energies into a call of growth on one surface, on the other, or with no selectivity. It was right for 22 of 50 published cases (44%), where always saying “no selectivity” is right for 25. Of the 25 selective cases it got 6 and had 3 backwards, and it called 9 of the other 25 selective. Where all the functionals agreed it was right for 19 of 38. On 24 further cases it got 11, as does that same guess. This tests the slabs, the energies and that rule together, and says nothing of any one energy's accuracy. The simpler comparisons of rates that are given here weren't tested themselves, and neither they nor the methods' agreement should be read as a forecast of whether or where a film grows. Each surface is one small, ideal patch, which is taken to stay as it is. A rate is that of the most reactive site that was found, however scarce, so a face with few such sites can seem as reactive as one with many. Steps, grain boundaries, dirt, later reactions, the precursor's decomposition in the gas and the growth of nuclei are left out, so a ratio of first steps' rates isn't a film's selectivity. This method's transition states missed our check against measurements: r²SCAN+rVV10 put 18 of 19, mostly of small molecules on silicon and metals, lower against the gas than experiments do, and was off by 0.38 eV on average (76% of their mean size, or 3.7 decades in a rate at 250 °C), and rev-vdW-DF2 by 0.30 eV (59%). A second check judged r²SCAN+rVV10's mean errors by pass marks that we fixed beforehand. Its measurements are mostly of small molecules, and its desorptions mostly of weakly bound ones, near 200 K. The 55 free-energy barriers to desorption from metals were 22% off, mostly too high, which passes, but is no better than guessing one value for all (rev-vdW-DF2 was 30% off, mostly too low, and misses). Without Au and Ag r²SCAN+rVV10's error is 32%, which would miss. The 31 on bare oxides and graphite were 18% off, which passes (rev-vdW-DF2 was 29% off, and misses). The 20 prefactors of desorption were 1.5 decades off, mostly too high, which only just passes, but is no better than guessing one value for all. The 16 free-energy barriers to a first reaction on metals were 26% off, mostly too low, which misses (rev-vdW-DF2 was 26% off, mostly too low, and misses). The 14 free-energy barriers to a layer's decomposition on metals were 51% off, mostly too high, which misses, and is no better than guessing one value for all (rev-vdW-DF2 was 50% off, and misses). The worst was four times too high, in a perfect layer that left its fragments no free site, and 3 more layers gave no value. The 10 chances that a precursor reacts at a collision were 4.2 decades off, too high in 8, which misses, and is no better than guessing one value for all (rev-vdW-DF2 was 4.0 decades off, too high in 8, and misses). About half of those references are our estimates from the dose that saturates a face, whereas the calculation is for its best site. The 12 chances that H₂ or CH₄ reacts at a collision with a metal were 1.6 decades off, too high in 12, which passes (rev-vdW-DF2 was 1.0 decades off, too high in 10, and passes). The 43 full layers' densities were 27% off, which misses. On metals the outcome was right for 42 of 43 molecules that react on heating, and 18 of 27 that leave whole, which misses. Another 5 of its slowest cases hadn't ended. No rate was checked for a precursor of Mo, Ru or Hf, on a native oxide, or for any precursor on a layer. The fluorinated Si₃N₄ slab isn't in its lowest form. The values here count from the slab as it was prepared, unless they say otherwise.", "definitions": "Energies are electronic ones, in eV, with no zero-point term. A binding energy, a top and a reaction energy count from the surface and the molecule apart, and are negative where they lie lower. A reaction's top is its highest saddle, or what stands in for one, and its products may lie higher still. Its barrier is that top above the whole molecule's bound state, as it's given. No barrier was searched between that state and the gas or a path's start, so the desorption barrier is taken as the binding's size. A reaction's values are those of the site where its path was followed, and its product may lie lower at another. A table of the fastest reaction's rates takes each method's own fastest at each temperature. But on a layer each reaction's way in from the gas was followed too, and gives the top where it's the harder step. A layer's loss counts from the intact layer, with any co-reactant apart. It's that of one of the better-held molecules, so a weaker one may go sooner, and the last ones later. A method that has no value for it is given r²SCAN+rVV10's in the fates. Those and the uptakes are a freshly dosed layer's, before any co-reactant. A star marks what is bound to the surface, and ·H a molecule or ligand that has taken up a hydrogen.", "rates": {"about": "Rates are by transition-state theory, from each named method's energies on r²SCAN+rVV10's structures, with a value for each temperature. The spread is the range of the methods' logarithms. rev-vdW-DF2 and optB88-vdW are close kin, so their agreement shows little. Gases are ideal, with their translation, rigid rotation, symmetry number and spin. Calculated vibrations are r²SCAN+rVV10's harmonic ones, of the whole molecule and of the surface's light atoms that it engages. A small imaginary one counts as real, and any under 50 cm⁻¹ is raised to that. Vibrations from the clean face are r²SCAN+rVV10's harmonic ones for the same sort of state without the inhibitor, so they leave out any entropy that crowding takes. Estimated vibrations come from a rule of ours, which turns a gas's rigid motions into soft vibrations and is fitted to calculated ones, so their prefactors are only typical ones. On 919 calculated states, most of them outside that fit, it misses the free energy's thermal part by 12% on average (about 13-fold in a rate at 280 °C), and by far more with bulky ligands, so it's shifted to match a like calculated state where there is one. Every site is taken to cover 0.2 nm², to match the calculated one, to ignore its neighbours and to trap each molecule that strikes it while it's empty. Desorption follows from that by detailed balance. “At once” marks a constant over kT/h, about 10¹³ s⁻¹, where this theory fails and no spread is given. A reaction's rate is how fast an unreacted site is converted for good, if that were its only reaction. A product can fall back until its by-product leaves, or until a further step uses it up, which is assumed to take a second. Only the time that a site spends unreacted is counted, so a rate can exceed that step's. A reaction with no barrier, whose product lies below the bound molecule, is taken straight from the gas, with no wait as that molecule, so its rate is an upper limit. A layer's group that leaves as a molecule counts as lost only once it's in the gas. An H atom that splits off an arriving molecule on a metal is assumed not to return. The rate includes the wait for a molecule, so it can't exceed the collisions, and methods that all reach that limit may still differ on the barrier. Tunnelling, other conformers and a weakly bound molecule's free gliding are left out, so the spread isn't the whole error. These are single steps on an ideal face, and not rates of growth.", "celsius": [250, 400, 550], "pressures_Pa": {"precursor": 10, "inhibitor": 100, "co-reactant": 100}}, "surfaces": {"Mo(110)": {"is": "bare Mo(110)", "work_function_eV": {"r²SCAN+rVV10": 4.74}}, "fluorinated Si₃N₄": {"is": "amorphous Si₃N₄ with 4.3 F and 4.3 NH per nm²", "note": "This is one patch of 1.2 nm² of one glass, whose sites differ from each other and from other patches'. Its top has tetrahedra that share an edge, which may be unusually reactive.", "slab's_band_edges_from_the_vacuum_eV": {"r²SCAN+rVV10": {"highest_filled": -6.24, "lowest_empty": -2.17}, "HSE06-D3(BJ)": {"highest_filled": -6.92, "lowest_empty": -1.94}}}}, "precursor_on_the_clean_surfaces": {"Mo(110)": {"cell": "1.12 nm², 64 atoms before the gas, 3×3 k-points and 510 eV", "doubts": ["Some of these results are doubtful; see the notes after them."], "whole_molecule": {"held_by": "4 bonds between its Mo and the face's Mo and 8 bonds between its Cl and the face's Mo", "shortest_distances_Å": {"its Mo to the face's Mo": 2.58, "its Cl to the face's Mo": 2.41}, "its_most_stretched_bond": "Mo–Cl, by 16%", "bader_charge_of_the_bound_molecule_e": -1.8, "binding_energy_eV": {"r²SCAN+rVV10": -6.78, "rev-vdW-DF2": -6.31, "optB88-vdW": -6.23, "spread": "0.55 eV (8%)"}, "vibrations": "calculated", "desorption": {"log10_prefactor_per_second_at_400_C": 17.4, "log10_rate_constant_per_second": {"r²SCAN+rVV10": [-46.6, -32.3, -23.3], "rev-vdW-DF2": [-42.0, -28.8, -20.4], "optB88-vdW": [-41.3, -28.2, -19.9], "spread": [5.3, 4.1, 3.4]}}}, "fastest_reaction_by_r²SCAN+rVV10_at_400_C": {"equation": "MoCl₅ → MoCl₄* + Cl*", "doubts": ["Some of these results are doubtful; see the notes after them."], "sort": "scission of its Mo–Cl bond", "bader_charge_of_the_gas's_atoms_at_its_end_e": -2.19, "reaction_energy_eV": {"r²SCAN+rVV10": -7.56, "rev-vdW-DF2": -6.98, "optB88-vdW": -6.85, "spread": "0.71 eV (9%)"}, "vibrations": "calculated", "notes_on_the_results": {"doubts": ["No barrier was found on the path to its product, so its rate is an upper limit."]}}, "notes_on_the_results": {"doubts": ["The search for poses also met a reacted state (MoCl₅ → MoCl₃* + Cl* + Cl*) at about -7.7 eV in r²SCAN+rVV10, below the bound molecule and every product on the surface that is given. No path to it is given, so the molecule may be held more firmly than these values and rates suggest."]}}, "fluorinated Si₃N₄": {"whole_molecule": {"held_by": "1 bond between its Mo and the face's N and 2 hydrogen bonds between its Cl and the face's H", "shortest_distances_Å": {"its Mo to the face's N": 2.3, "its Cl to the face's H": 2.37}, "its_most_stretched_bond": "Mo–Cl, by 5%", "bader_charge_of_the_bound_molecule_e": -0.15, "binding_energy_eV": {"r²SCAN+rVV10": -0.99, "rev-vdW-DF2": -0.82, "optB88-vdW": -1.02, "HSE06-D3(BJ)": -1.16, "spread": "0.34 eV (34%)"}, "vibrations": "calculated", "desorption": {"log10_prefactor_per_second_at_400_C": 17.4, "log10_rate_constant_per_second": {"r²SCAN+rVV10": [9.2, 11.1, 12.2], "rev-vdW-DF2": [10.8, 12.3, 13.2], "optB88-vdW": [8.9, 10.8, 12.0], "HSE06-D3(BJ)": [7.5, 9.7, 11.1], "spread": [3.3, 2.6, 2.1]}}}, "fastest_reaction_by_r²SCAN+rVV10_at_400_C": {"equation": "N–H* + MoCl₅ → N–MoCl₄* + HCl", "sort": "exchange of its Cl with the face's N–H", "lengths_at_its_top_Å": {"N–H, parting": 1.45, "H–Cl, forming": 1.45, "Mo–N, forming": 2.02}, "reaction_energy_with_the_by_product_in_the_gas_eV": {"r²SCAN+rVV10": -0.43, "rev-vdW-DF2": -0.35, "optB88-vdW": -0.49, "HSE06-D3(BJ)": -0.73, "spread": "0.38 eV (88%)"}, "desorption_barrier_of_the_by_product_eV": {"r²SCAN+rVV10": 0.42, "rev-vdW-DF2": 0.39, "optB88-vdW": 0.45, "HSE06-D3(BJ)": 0.44, "spread": "0.06 eV (14%)"}, "vibrations": "calculated", "log10_prefactor_per_second_at_400_C": 13.1}, "other_reactions": [{"equation": "MoCl₅ → MoCl₄* + Cl*, opening one of the face's Si–N bonds", "r²SCAN+rVV10": {"reaction_energy_eV": -0.86}, "notes_on_the_results": {"doubts": ["At 400 °C its product mostly falls back."]}}, {"equation": "F* + MoCl₅ → Cl* + MoFCl₄", "doubts": ["Some of these results are doubtful; see the notes after them."], "r²SCAN+rVV10": {"reaction_energy_with_the_by_product_in_the_gas_eV": 0.48}, "notes_on_the_results": {"doubts": ["Another proposed path, which might be lower, came to nothing in DFT."]}}]}}, "inhibitor_on_the_clean_surfaces": {"Mo(110)": {"cell": "1.12 nm², 64 atoms before the gas, 3×3 k-points and 510 eV", "whole_molecule": {"held_by": "1 bond between its N and the face's Mo", "shortest_distances_Å": {"its N to the face's Mo": 2.45}, "its_most_stretched_bond": "Si–N, by 5%", "bader_charge_of_the_bound_molecule_e": -0.12, "binding_energy_eV": {"r²SCAN+rVV10": -1.33, "rev-vdW-DF2": -1.1, "optB88-vdW": -1.15, "spread": "0.23 eV (17%)"}, "vibrations": "calculated", "desorption": {"log10_prefactor_per_second_at_400_C": 18.3, "log10_rate_constant_per_second": {"r²SCAN+rVV10": [6.1, 8.9, 10.6], "rev-vdW-DF2": [8.4, 10.6, 12.0], "optB88-vdW": [7.9, 10.3, 11.7], "spread": [2.3, 1.7, 1.4]}}}, "fastest_reaction_by_r²SCAN+rVV10_at_400_C": {"equation": "SiMe₃(NMe₂) → C₅H₁₄NSi* + H*, by C–H scission", "doubts": ["Some of these results are doubtful; see the notes after them."], "sort": "scission of one of its C–H bonds", "lengths_at_its_top_Å": {"C–H, parting": 1.43}, "bader_charge_of_the_gas's_atoms_at_its_end_e": -1.11, "reaction_energy_eV": {"r²SCAN+rVV10": -2.35, "rev-vdW-DF2": -2.03, "optB88-vdW": -1.97, "spread": "0.38 eV (16%)"}, "vibrations": "calculated", "log10_prefactor_per_second_at_400_C": 12.0, "notes_on_the_results": {"doubts": ["By r²SCAN+rVV10 at 400 °C its H could return within a second, so its rate holds only if that H is carried off.", "Its reaction energy is that of a lower form of the product, to which no way was calculated."]}}, "other_reactions": [{"equation": "SiMe₃(NMe₂) → SiC₄H₁₂N* + CH₃*", "doubts": ["Some of these results are doubtful; see the notes after them."], "r²SCAN+rVV10": {"reaction_energy_eV": -2.36}, "notes_on_the_results": {"doubts": ["At 400 °C its product mostly falls back.", "Its reaction energy is that of a lower form of the product, to which no way was calculated."]}}, {"equation": "SiMe₃(NMe₂) → SiMe₃* + NMe₂*", "doubts": ["Some of these results are doubtful; see the notes after them."], "r²SCAN+rVV10": {"reaction_energy_eV": -2.42}, "notes_on_the_results": {"doubts": ["No path was found.", "On its path the molecule comes near its periodic image, so the values include that contact."]}}]}, "fluorinated Si₃N₄": {"whole_molecule": {"held_by": "1 hydrogen bond between its N and the face's H", "shortest_distances_Å": {"its N to the face's H": 2.03}, "bader_charge_of_the_bound_molecule_e": 0.05, "binding_energy_eV": {"r²SCAN+rVV10": -0.76, "rev-vdW-DF2": -0.7, "optB88-vdW": -0.91, "HSE06-D3(BJ)": -0.85, "ωB97M-V": -0.82, "spread": "0.21 eV (28%)"}, "vibrations": "calculated", "desorption": {"log10_rate_constant_per_second": {"r²SCAN+rVV10": [11.8, "at once", "at once"], "rev-vdW-DF2": [12.4, "at once", "at once"], "optB88-vdW": [10.4, 12.0, 13.1], "HSE06-D3(BJ)": [10.9, 12.5, "at once"], "ωB97M-V": [11.2, 12.7, "at once"], "spread": [2.0, null, null]}}}, "fastest_reaction_by_r²SCAN+rVV10_at_400_C": {"equation": "N–H* + SiMe₃(NMe₂) → N–SiMe₃* + HNMe₂", "sort": "exchange of its NMe₂ with the face's N–H", "lengths_at_its_top_Å": {"N–H, parting": 1.86, "H–N, forming": 1.04, "Si–N, forming": 2.43}, "reaction_energy_with_the_by_product_in_the_gas_eV": {"r²SCAN+rVV10": -0.49, "rev-vdW-DF2": -0.46, "optB88-vdW": -0.57, "HSE06-D3(BJ)": -0.66, "ωB97M-V": -0.55, "spread": "0.20 eV (41%)"}, "desorption_barrier_of_the_by_product_eV": {"r²SCAN+rVV10": 0.45, "rev-vdW-DF2": 0.39, "optB88-vdW": 0.55, "HSE06-D3(BJ)": 0.48, "ωB97M-V": 0.49, "spread": "0.16 eV (36%)"}, "vibrations": "calculated", "log10_prefactor_per_second_at_400_C": 11.7}, "other_reactions": [{"equation": "SiMe₃(NMe₂) → SiMe₃* + NMe₂*, opening one of the face's Si–N bonds", "doubts": ["Some of these results are doubtful; see the notes after them."], "r²SCAN+rVV10": {"reaction_energy_eV": -0.77}, "notes_on_the_results": {"doubts": ["At 400 °C its product mostly falls back.", "One of its bonds parts where no saddle was located, so its saddle is that of another stage."]}}]}}, "inhibitor_layers": {"Mo(110)": {"form": "a layer of SiC₅H₁₄N from SiMe₃(NMe₂), held by C–Mo and N–Mo bonds (SiMe₃(NMe₂) → SiC₅H₁₄N* + ½ H₂)", "molecules_in_the_cell": 3, "molecules_per_nm2": 2.0, "height_Å": 5.5, "bonds_to_the_face": {"C–Mo": {"for_each_molecule": 2.3, "mean_Å": 2.36}, "N–Mo": {"for_each_molecule": 1.0, "mean_Å": 2.44}}, "share_of_the_face_hidden_from_above": 0.82, "widest_opening_from_above_Å": 1.9, "widest_opening_with_one_missing_Å": 7.2, "energy_of_adding_the_first_eV": {"r²SCAN+rVV10": -1.64, "rev-vdW-DF2": -1.46, "optB88-vdW": -1.42, "spread": "0.22 eV (13%)"}, "loss_by_heat": {"equation": "C₅H₁₄NSi* → CH₂* + C₄H₁₂NSi*", "doubts": ["Only the scission of one of each molecule's Si–C bonds was searched. Its other bonds may part far sooner.", "Some of these results are doubtful; see the notes after them."], "reaction_energy_eV": {"r²SCAN+rVV10": -0.34, "rev-vdW-DF2": -0.27, "optB88-vdW": -0.13, "spread": "0.21 eV (62%)"}, "vibrations": "calculated and estimated", "log10_rate_of_crossing_its_top_per_molecule_per_second": {"r²SCAN+rVV10": [10.1, 10.6, 11.0], "rev-vdW-DF2": [10.3, 10.8, 11.1], "optB88-vdW": [9.4, 10.1, 10.5], "spread": [0.9, 0.7, 0.6]}, "notes_on_the_results": {"doubts": ["By r²SCAN+rVV10 at 400 °C its product mostly falls back, so its rate of crossing is an upper limit on its decomposing by this path.", "In C₅H₁₄NSi* → CH₂* + C₄H₁₂NSi* nothing was followed to the gas. Its products lie where the path ended, which may be far above their lowest places. So the molecule may decompose nearly as fast as it crosses that top."]}}, "loss_by_H₂": {"equation": "C₅H₁₄NSi* + H₂ → SiMe₃(NMe₂) + H*", "doubts": ["Some of these results are doubtful; see the notes after them."], "reaction_energy_with_the_by_product_in_the_gas_eV": {"r²SCAN+rVV10": 0.46, "rev-vdW-DF2": 0.46, "optB88-vdW": 0.58, "spread": "0.12 eV (26%)"}, "vibrations": "calculated", "notes_on_the_results": {"doubts": ["Its path passes through a minimum at -1.47 eV in r²SCAN+rVV10, and its rate includes the wait there, with another state's vibrations standing in for that minimum's.", "This is of H₂'s binding. The bound molecule has a bond far longer than in the gas (H–H, by 25%), so it's only loosely called whole.", "The layer is crowded, in that its weakest molecule gains 0.4 eV less than a lone one in r²SCAN+rVV10. Any one molecule's loss can relieve that, so a fast loss may only thin the layer."]}}}, "fluorinated Si₃N₄": {"form": "a layer of SiC₃H₉ and C₂H₆N from SiMe₃(NMe₂), held by Si–N bonds, in which each molecule has opened one of the face's own bonds (SiMe₃(NMe₂) → SiC₃H₉* + C₂H₆N*)", "doubts": ["Some of these results are doubtful; see the notes after them."], "molecules_in_the_cell": 1, "molecules_per_nm2": 0.9, "height_Å": 4.2, "bonds_to_the_face_of_its_largest_fragment": {"Si–N": {"for_each_molecule": 1.0, "mean_Å": 1.75}}, "share_of_the_face_hidden_from_above": 0.42, "widest_opening_from_above_Å": 6.5, "face's_protons_left_in_the_cell": {"N–H": 5}, "energy_of_adding_the_first_eV": {"r²SCAN+rVV10": -0.82, "rev-vdW-DF2": -0.73, "optB88-vdW": -0.99, "HSE06-D3(BJ)": -0.87, "ωB97M-V": -0.89, "spread": "0.26 eV (32%)"}, "notes_on_the_results": {"doubts": ["By r²SCAN+rVV10 this form wouldn't be taken up in 100 s at 100 Pa and then stay for a second, between 100 and 300 °C, so the layer may not form.", "The layer that we call full hides 42% of the face, not counting the face's own groups, and has an opening 6.5 Å wide. Molecules in another form might fill that."]}}}, "precursor_on_a_full_layer": {"fluorinated Si₃N₄": "It wasn't calculated, since this layer isn't shown to stay at any of these temperatures, by any of the methods."}, "precursor_on_a_layer_with_one_molecule_missing": {"Mo(110)": {"note": "These take the layer as given, though r²SCAN+rVV10 doesn't show it to stay at 250 or 400 or 550 °C.", "cell": "1.54 nm², with 130 atoms in the slab and its layer, 2×2 k-points and a cutoff of 510 eV", "not_searched": ["No further reaction was searched, since in the learned potential the precursor reacts freely with the face itself."], "whole_molecule": {"held_by": "bonding of its Mo to the face's Mo and bonding of its Cl to the face's Mo", "shortest_distances_Å": {"its Cl to the face's Mo": 2.45, "its Mo to the face's Mo": 2.63}, "height_of_its_Mo_above_the_undisturbed_layer's_highest_heavy_atom_Å": -2.5, "bader_charge_of_the_bound_molecule_e": -1.97, "binding_energy_eV": {"r²SCAN+rVV10": -7.35, "rev-vdW-DF2": -6.75, "optB88-vdW": -6.74, "spread": "0.61 eV (8%)"}, "vibrations": "estimated", "desorption": {"log10_prefactor_per_second_at_400_C": 18.1, "log10_rate_constant_per_second": {"r²SCAN+rVV10": [-51.4, -35.9, -26.1], "rev-vdW-DF2": [-45.7, -31.4, -22.4], "optB88-vdW": [-45.6, -31.4, -22.4], "spread": [5.8, 4.5, 3.7]}}}, "fastest_reaction_by_r²SCAN+rVV10_at_400_C": {"equation": "MoCl₅ → MoCl₄* + Cl*", "doubts": ["Some of these results are doubtful; see the notes after them."], "sort": "scission of its Mo–Cl bond", "reaction_energy_eV": {"r²SCAN+rVV10": -7.4, "rev-vdW-DF2": -6.86, "optB88-vdW": -6.82, "spread": "0.58 eV (8%)"}, "vibrations": "from the clean face and estimated", "notes_on_the_results": {"doubts": ["No barrier was found on the path to its product, so its rate is an upper limit.", "That nothing hinders its way from the gas is the learned potential's finding alone."]}}, "other_reactions": [{"equation": "MoCl₅ → its products* (Mo–Cl parted)", "doubts": ["Some of these results are doubtful; see the notes after them."], "r²SCAN+rVV10": {"reaction_energy_eV": -7.59}, "notes_on_the_results": {"doubts": ["No barrier was found.", "That nothing hinders its way from the gas is the learned potential's finding alone."]}}]}, "fluorinated Si₃N₄": "It wasn't calculated, since this layer isn't shown to stay at any of these temperatures, by any of the methods."}, "comparison": {"about": "These are calculated steps on ideal slabs, and no forecast of whether or where a film grows, even where the methods agree. A rule that we built on such steps called 22 of 50 published cases of selective deposition rightly (44%), where always saying “no selectivity” gets 25. What follows comes from the same states as the rates above. The precursor's uptake is how often an empty site gains it for at least a second. Where the bound molecule stays that long, every collision is assumed to count, less any that a calculated saddle before that state turns back. Otherwise it's the collisions times the chance of its likeliest reaction that leaves its central atom there. It has a range where a product can fall back or carry that atom off, or where the whole molecule, if it ignored its neighbours, would fill most sites but leaves within a second, as the further step that uses that state up takes a second or no time. Where r²SCAN+rVV10 has a by-product leave within that second, its calculated exit is the further step, and gives no range. By our own criterion the inhibitor stays where a lone molecule takes the layer's form within 100 s at 100 Pa, and then can't return to the gas within a second. A form that loses an H to a metal, or an acidic one to a bare metallic nitride's N or a metal's adsorbed O (whose hop to the metal is assumed), stays instead unless it's over 0.2 eV uphill in free energy, with that H adsorbed or gone as H₂ at 0.1 Pa, and always where we lack the H's energy. The layer is then taken to be complete, unless heat removes one of its molecules, or takes one over the top of a scission on a metal (other than a β hydrogen's), within a second, which may only thin it, and the precursor then has no rate. Nor has it where a form that wouldn't last crosses such a top, or loses one of two fragments other than H, sooner than it returns to the gas. Otherwise, where no form stays the surface is taken to be clean, though a few molecules may still break there, and where only another form does, whose layer wasn't calculated, the precursor has no rate. A layer is full by our own cut-off on what a further molecule gains, and a missing molecule's site is as it was before the inhibitor came. Further bonds, cross-links and reactions of a molecule's leftover ligands are left out, and only a few sorts of loss were searched. A form that has given off a by-product is assumed not to return, though on a hydroxylated oxide it might, by taking a neighbouring OH's proton.", "the_inhibitor's_fate": {"Mo(110)": {"note": "These leave out a possible way of decomposing, which wasn't searched.", "r²SCAN+rVV10": ["thins or decomposes", "thins or decomposes", "thins or decomposes"], "rev-vdW-DF2": ["thins or decomposes", "thins or decomposes", "thins or decomposes"], "optB88-vdW": ["thins or decomposes", "thins or decomposes", "thins or decomposes"]}, "fluorinated Si₃N₄": {"r²SCAN+rVV10": ["doesn't stay", "doesn't stay", "doesn't stay"], "rev-vdW-DF2": ["doesn't stay", "doesn't stay", "doesn't stay"], "optB88-vdW": ["doesn't stay", "doesn't stay", "doesn't stay"], "HSE06-D3(BJ)": ["doesn't stay", "doesn't stay", "doesn't stay"], "ωB97M-V": ["doesn't stay", "doesn't stay", "doesn't stay"]}}, "log10_of_the_precursor's_uptake_on_Mo(110)_over_that_on_fluorinated Si₃N₄": {"without the inhibitor": {"r²SCAN+rVV10": ["0.5 to 3.7", "1.3 to 3.8", "1.8 to 3.9"], "rev-vdW-DF2": ["1.5 to 4.8", "2.2 to 4.7", "2.5 to 4.6"], "optB88-vdW": ["0.2 to 3.1", "0.8 to 3.4", "1.4 to 3.5"], "spread": [1.7, 1.4, 1.1]}}, "at_400_C": {"without the inhibitor": "By r²SCAN+rVV10, on Mo(110) the precursor binds by 6.8 eV and stays, and is assumed to be taken up at every collision, which is an upper limit, as any barrier on its way in is left out. On fluorinated Si₃N₄ the precursor is taken up by reacting (N–H* + MoCl₅ → N–MoCl₄* + HCl), at about 10^0 s⁻¹, or at about 10^3 s⁻¹ if the product of another path (MoCl₅ → MoCl₄* + Cl*, opening one of the face's Si–N bonds), which can fall back, is used up at once. Its calculated uptake is at least tenfold faster on Mo(110) by r²SCAN+rVV10 and rev-vdW-DF2, but left undecided between the two by optB88-vdW. It's over 1 s⁻¹ on both by r²SCAN+rVV10 and optB88-vdW."}}, "run_times": {"about": "Measured hours of all the calculations that this pair draws on, most of which other records share. A card is a GPU.", "programs": ["dft", "dft", "PET-MAD-S 1.6.0", "simple-dftd3 1.7"], "r²SCAN+rVV10": {"core_hours": 1541.34}, "rev-vdW-DF2": {"core_hours": 120.33}, "optB88-vdW": {"core_hours": 113.2}, "HSE06-D3(BJ)": {"core_hours": 34.76, "card_hours": 0.01}, "ωB97M-V": {"core_hours": 43.56}, "searches, and other runs": {"core_hours": 481.95, "card_hours": 0.25}}}